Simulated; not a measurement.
{"subject": "A step of wet etching: the Si–O bond of SiF₃–OSi(OH)₃, attacked in water by H₂F₃⁻, with 3 further water molecules", "context": "The cluster is a free molecule that stands for one site of SiO₂, with no lattice to hold it. The etchant is met in concentrated HF. Clusters and etchants are crossed systematically, so this needn't be a workable etch, and one step's rate isn't a film's etch rate.", "cluster_smiles": "O[Si](O)(O)[O:2][Si:1](F)(F)F", "etchant_smiles": "[F-:3].F.F", "numbered_atoms": "1 is the centre, 2 leaves it, and 3 or an atom like it attacks. Protons on N, O, S and halogens are free to move, so the names are of the starting forms.", "total_charge": -1, "method": {"search": "A learned potential (OrbMol-v2), with a correction for the solvent that we fitted to DFT, searched at random for the complexes, intermediates and saddles, with protons passing directly or by way of the other molecules. It kept only paths on which the named etchant breaks the named bond, though a water may bind the centre too, and which leave the cluster's other bonds whole. So an attack by another of the molecules, on another bond or on a capping group may be faster. Most of that search ran on a quicker network that we taught to copy the potential, which then refined the lowest. All structures are closed shells, so no path by way of radicals, or of the solid's own electrons and holes, was searched.", "structures_and_vibrations": "B3LYP-D4 in PySCF, in a C-PCM continuum of water with SMD's radii (but at least 2 Å for metals), then converged the lowest candidates, followed each saddle downhill to both its ends by relaxations in short steps, and gave the vibrations, by differences of its forces. Its basis is def2-SVP on H to F, and def2-TZVP on heavier atoms without the main groups' f functions, with diffuse functions on N, chalcogens and halogens. Every structure, vibration and energy here is from DFT or beyond. ", "energies": "Final energies are single points by PySCF, in the def2-TZVPD basis with density fitting, in SMD's continuum of water at 25 °C, with SMD18's radii for Br and I and at least 2 Å for each metal. Elements past Kr have def2's scalar-relativistic core potentials, and there is no other relativity, no spin–orbit coupling and no counterpoise correction. The second continuum is C-PCM, with 1.2 times the van der Waals radii (1.32 Å for H, and at least 2.4 Å for metals) and no surface tensions. The values in a vacuum are on the same structures. There most ions with two or more negative charges don't bind their last electrons, which only the basis holds in. CCSD(T) is a composite estimate of its basis limit in a vacuum, with ωB97M-V's solvation energy added: Hartree–Fock in quadruple zeta, MP2's correlation extrapolated from triple and quadruple zeta (both by PySCF), and Psi4's DLPNO-CCSD(T) less its local MP2 in triple zeta, with its normal cut-offs, but for a tight one on pairs and looser ones on triples. The bases are jun-cc-pV(n+d)Z for H, B to F and Al to Cl, cc-pwCVnZ for the d block, and aug-cc-pwCVnZ less its highest diffuse shell for the heavier p block, with core potentials from Cu on. The d block's outer cores and the heavier p block's d shells are correlated, and other cores are frozen. On 14 small reactions of ours, the local approximation was 0.014 eV (0.6% of their mean size) from canonical CCSD(T) on average, and at most 0.04 eV (3%), and bound every complex a little too weakly.", "charges_and_bond_orders": "Charges, Wiberg's bond orders (both in intrinsic atomic orbitals) and frontier levels are ωB97M-V's in SMD. Atoms are numbered by their lines in that point's own structure, and angles are in degrees.", "free_energies": "A free energy adds to each method's energy the zero-point and thermal terms of a rigid rotor and harmonic oscillator, with Grimme's free-rotor entropy for soft modes, at 1 mol/L. Each state is the lowest arrangement that was found for it, with no symmetry number or entropy of conformers, so values are for one bond. Changes of conformer and of hydrogen bonds, the moves of protons away from an intermediate's centre or within the reactants' and products' complexes, and a metal's uptake of water are all taken to be fast.", "barriers_and_rates": "The barrier is the largest rise in free energy along the path, from the separate reactants, their complex, or any intermediate that is reached before that rise's top. B3LYP-D4, with estimated thermal terms, judges which minima off the path are so reached. But where such a minimum seemed deep enough to raise the barrier, and its way in lay within about 30 kJ/mol of that top, ωB97M-V at 25 °C settles it for all methods. Every method's barrier is along the path that is lowest by ωB97M-V, which needn't be its own lowest. Rates are Eyring's, with no tunnelling or recrossing. The continuum is that of pure water at 25 °C at every temperature, which is a rough stand-in for a hot or concentrated bath, and its own entropy is counted in the energy. Bringing molecules together costs a gas's entropy here, so a barrier from the separate reactants probably grows too fast with temperature, by roughly 15 kJ/mol in 100 K, and these rates give no reliable activation energy."}, "known_errors": "These calculations missed their check against measurements, in every method. On 31 measured rates of molecules in water, ωB97M-V's barriers are 13 kJ/mol (17%) off on average, which is over a hundredfold in rate. It orders 49 of 53 clearly different pairs of molecules' rates rightly, but its differences are about as far off as the measured ones are large. Against 19 etch rates of Si, Ge and their compounds, each taken as one site's barrier, it's 27 kJ/mol (30%) off, and orders only 16 of 21 clear pairs rightly, so it doesn't predict selectivities. Its 22 activation energies are 30 kJ/mol (51%) too low on average. No molecule tested an oxidation, fluoride's attack on Si, or any bond of Si or Ge but Si–O, and nothing tested HfO₂, ZrO₂, a low-k film or any III–V compound but AlN. For Si–O bonds, ωB97M-V's barriers are 13 kJ/mol (19%) too high on average for four methylsiloxanes with H₃O⁺ and OH⁻, but 30 (30%) too low against six etch rates of silica. In our own tests, three new searches in place of the one, with an earlier and less thorough way of following them up, moved 102 barriers by 4 kJ/mol (6%) on average, 13 of them by over 10, and by at most 26. Converging and vibrating the structures again in a triple-zeta basis on every atom moved 21 smaller cases' barriers by 1.2 kJ/mol (1.4%) on average, and by at most 4. The forces leave out the grid's response. Adding it, on a finer grid, moved 34 structures' free energies by 0.3 kJ/mol on average (0.4% of a typical barrier), and by at most 3.", "separate_reactants": {"about": "The zero of every level is the cluster alone at 1 mol/L, and the etchant together with its waters at 1 mol/L, each in the continuum.", "cluster": {"centre": "Si6", "centre's_charge": 2.16, "centre's_neighbours": [{"atoms": "Si6–O5", "group": "O(Si), which leaves", "length_ang": 1.58, "bond_order": 0.79, "charge": -1.03, "hydrogen_bonds_accepted": 0}, {"atoms": "Si6–F7", "group": "F", "length_ang": 1.584, "bond_order": 0.66, "charge": -0.57, "hydrogen_bonds_accepted": 0, "angle_from_the_leaving_atom": 112}, {"atoms": "Si6–F8", "group": "F", "length_ang": 1.582, "bond_order": 0.67, "charge": -0.57, "hydrogen_bonds_accepted": 0, "angle_from_the_leaving_atom": 111}, {"atoms": "Si6–F9", "group": "F", "length_ang": 1.584, "bond_order": 0.66, "charge": -0.57, "hydrogen_bonds_accepted": 0, "angle_from_the_leaving_atom": 112}], "highest_filled_eV": -11.769, "lowest_empty_eV": 0.443, "imaginary_modes_counted_as_real_per_cm": ["36i"]}, "etchant_with_its_waters": {"molecules": "HF₂⁻ + HF + 3 H₂O", "highest_filled_eV": -11.493}}, "mechanism": "associative: the centre takes a new group, and the bond breaks afterwards", "lowest_path_found": [{"point": "the reactants' complex", "molecules": "Si₂H₃O₄F₃ + HF₂⁻ + HF + 3 H₂O", "free_energy_at_25_C_kJ_per_mol": {"ωB97M-V": 2.7, "PBE0-D3(BJ)": 1.3, "r²SCAN-D4": -9.6, "LC-ωPBE-D3(BJ)": 8.6, "ωB97M-V in C-PCM": 9.5}, "energy_without_thermal_terms_by_ωB97M-V_kJ_per_mol": -65.9, "centre": "Si6", "centre's_charge": 2.14, "centre's_neighbours": [{"atoms": "Si6–O5", "group": "O(Si), which leaves", "length_ang": 1.572, "bond_order": 0.79, "charge": -1.02, "hydrogen_bonds_accepted": 0}, {"atoms": "Si6–F7", "group": "F", "length_ang": 1.584, "bond_order": 0.66, "charge": -0.57, "hydrogen_bonds_accepted": 0, "angle_from_the_leaving_atom": 114}, {"atoms": "Si6–F8", "group": "F", "length_ang": 1.583, "bond_order": 0.66, "charge": -0.56, "hydrogen_bonds_accepted": 0, "angle_from_the_leaving_atom": 113}, {"atoms": "Si6–F9", "group": "F", "length_ang": 1.591, "bond_order": 0.65, "charge": -0.57, "hydrogen_bonds_accepted": 0, "angle_from_the_leaving_atom": 111}]}, {"point": "saddle 1", "what": "Between the two ends of its descents, Si6–F11 forms.", "unstable_mode_per_cm": "102i", "that_mode_mostly_changes": ["Si6–F11"], "free_energy_at_25_C_kJ_per_mol": {"ωB97M-V": 11.0, "PBE0-D3(BJ)": 10.4, "r²SCAN-D4": -4.0, "LC-ωPBE-D3(BJ)": 17.6, "ωB97M-V in C-PCM": 19.9}, "energy_without_thermal_terms_by_ωB97M-V_kJ_per_mol": -61.8, "centre": "Si6", "centre's_charge": 2.12, "centre's_neighbours": [{"atoms": "Si6–O5", "group": "O(Si), which leaves", "length_ang": 1.575, "bond_order": 0.78, "charge": -1.02, "hydrogen_bonds_accepted": 0}, {"atoms": "Si6–F7", "group": "F", "length_ang": 1.586, "bond_order": 0.66, "charge": -0.57, "hydrogen_bonds_accepted": 0, "angle_from_the_leaving_atom": 116}, {"atoms": "Si6–F8", "group": "F", "length_ang": 1.585, "bond_order": 0.66, "charge": -0.57, "hydrogen_bonds_accepted": 0, "angle_from_the_leaving_atom": 115}, {"atoms": "Si6–F9", "group": "F", "length_ang": 1.603, "bond_order": 0.63, "charge": -0.58, "hydrogen_bonds_accepted": 0, "angle_from_the_leaving_atom": 107}, {"atoms": "Si6–F11", "group": "F", "length_ang": 2.619, "bond_order": 0.1, "charge": -0.61, "hydrogen_bonds_accepted": 2, "angle_from_the_leaving_atom": 80}]}, {"point": "intermediate 1", "what": "an adduct", "molecules": "Si₂H₃O₄F₄⁻ + HF + F⁻ + H₃O⁺ + 2 H₂O", "free_energy_at_25_C_kJ_per_mol": {"ωB97M-V": -24.7, "PBE0-D3(BJ)": -23.2, "r²SCAN-D4": -37.0, "LC-ωPBE-D3(BJ)": -19.4, "ωB97M-V in C-PCM": -12.0}, "energy_without_thermal_terms_by_ωB97M-V_kJ_per_mol": -101.3, "centre": "Si6", "centre's_charge": 2.06, "centre's_neighbours": [{"atoms": "Si6–O5", "group": "O(Si), which leaves", "length_ang": 1.641, "bond_order": 0.68, "charge": -1.03, "hydrogen_bonds_accepted": 0}, {"atoms": "Si6–F7", "group": "F", "length_ang": 1.683, "bond_order": 0.53, "charge": -0.64, "hydrogen_bonds_accepted": 0, "angle_from_the_leaving_atom": 94}, {"atoms": "Si6–F8", "group": "F", "length_ang": 1.717, "bond_order": 0.49, "charge": -0.61, "hydrogen_bonds_accepted": 1, "angle_from_the_leaving_atom": 90}, {"atoms": "Si6–F9", "group": "F", "length_ang": 1.646, "bond_order": 0.58, "charge": -0.58, "hydrogen_bonds_accepted": 1, "angle_from_the_leaving_atom": 120}, {"atoms": "Si6–F10", "group": "F", "length_ang": 1.63, "bond_order": 0.61, "charge": -0.6, "hydrogen_bonds_accepted": 0, "angle_from_the_leaving_atom": 121}]}, {"point": "saddle 2", "what": "Between the two ends of its descents, Si6–F12 forms and H26 moves from F12 to F10.", "unstable_mode_per_cm": "70i", "that_mode_mostly_changes": ["Si6–F12"], "free_energy_at_25_C_kJ_per_mol": {"ωB97M-V": -8.0, "PBE0-D3(BJ)": 3.8, "r²SCAN-D4": -14.2, "LC-ωPBE-D3(BJ)": 1.8, "ωB97M-V in C-PCM": 11.5}, "energy_without_thermal_terms_by_ωB97M-V_kJ_per_mol": -88.2, "centre": "Si6", "centre's_charge": 2.02, "centre's_neighbours": [{"atoms": "Si6–O5", "group": "O(Si), which leaves", "length_ang": 1.709, "bond_order": 0.6, "charge": -1.01, "hydrogen_bonds_accepted": 1}, {"atoms": "Si6–F7", "group": "F", "length_ang": 1.636, "bond_order": 0.58, "charge": -0.61, "hydrogen_bonds_accepted": 0, "angle_from_the_leaving_atom": 102}, {"atoms": "Si6–F8", "group": "F", "length_ang": 1.687, "bond_order": 0.53, "charge": -0.62, "hydrogen_bonds_accepted": 0, "angle_from_the_leaving_atom": 89}, {"atoms": "Si6–F9", "group": "F", "length_ang": 1.668, "bond_order": 0.54, "charge": -0.63, "hydrogen_bonds_accepted": 0, "angle_from_the_leaving_atom": 89}, {"atoms": "Si6–F11", "group": "F", "length_ang": 1.662, "bond_order": 0.57, "charge": -0.62, "hydrogen_bonds_accepted": 0, "angle_from_the_leaving_atom": 158}, {"atoms": "Si6–F12", "group": "FH", "length_ang": 2.567, "bond_order": 0.1, "charge": -0.57, "hydrogen_bonds_accepted": 1, "angle_from_the_leaving_atom": 79}], "other_changing_bonds": [{"atoms": "F10–H26", "length_ang": 1.178, "bond_order": 0.37}, {"atoms": "F12–H26", "length_ang": 1.109, "bond_order": 0.44}]}, {"point": "intermediate 2", "what": "an adduct", "molecules": "Si₂H₃O₄F₅²⁻ + F⁻ + 2 H₃O⁺ + H₂O", "free_energy_at_25_C_kJ_per_mol": {"ωB97M-V": -29.1, "PBE0-D3(BJ)": -17.9, "r²SCAN-D4": -36.7, "LC-ωPBE-D3(BJ)": -21.3, "ωB97M-V in C-PCM": -13.3}, "energy_without_thermal_terms_by_ωB97M-V_kJ_per_mol": -119.5, "centre": "Si6", "centre's_charge": 1.99, "centre's_neighbours": [{"atoms": "Si6–O5", "group": "O(Si), which leaves", "length_ang": 1.741, "bond_order": 0.54, "charge": -1.04, "hydrogen_bonds_accepted": 0}, {"atoms": "Si6–F7", "group": "F", "length_ang": 1.694, "bond_order": 0.51, "charge": -0.65, "hydrogen_bonds_accepted": 0, "angle_from_the_leaving_atom": 92}, {"atoms": "Si6–F8", "group": "F", "length_ang": 1.717, "bond_order": 0.49, "charge": -0.64, "hydrogen_bonds_accepted": 1, "angle_from_the_leaving_atom": 92}, {"atoms": "Si6–F9", "group": "F", "length_ang": 1.695, "bond_order": 0.52, "charge": -0.65, "hydrogen_bonds_accepted": 0, "angle_from_the_leaving_atom": 177}, {"atoms": "Si6–F11", "group": "F", "length_ang": 1.741, "bond_order": 0.45, "charge": -0.6, "hydrogen_bonds_accepted": 1, "angle_from_the_leaving_atom": 89}, {"atoms": "Si6–F12", "group": "F", "length_ang": 1.754, "bond_order": 0.45, "charge": -0.6, "hydrogen_bonds_accepted": 1, "angle_from_the_leaving_atom": 90}]}, {"point": "saddle 3", "what": "Between the two ends of its descents, H24 moves from O14 to O5.", "unstable_mode_per_cm": "517i", "that_mode_mostly_changes": ["O5–H24", "O14–H24"], "free_energy_at_25_C_kJ_per_mol": {"ωB97M-V": -30.3, "PBE0-D3(BJ)": -20.6, "r²SCAN-D4": -43.7, "LC-ωPBE-D3(BJ)": -23.1, "ωB97M-V in C-PCM": -10.1}, "energy_without_thermal_terms_by_ωB97M-V_kJ_per_mol": -119.3, "note": "By ωB97M-V, with the thermal terms, it lies under a neighbouring minimum, and so is no barrier from that side.", "centre": "Si6", "centre's_charge": 2.0, "centre's_neighbours": [{"atoms": "Si6–O5", "group": "O(Si), which leaves", "length_ang": 1.849, "bond_order": 0.43, "charge": -0.93, "hydrogen_bonds_accepted": 1}, {"atoms": "Si6–F7", "group": "F", "length_ang": 1.709, "bond_order": 0.49, "charge": -0.64, "hydrogen_bonds_accepted": 0, "angle_from_the_leaving_atom": 88}, {"atoms": "Si6–F8", "group": "F", "length_ang": 1.712, "bond_order": 0.49, "charge": -0.63, "hydrogen_bonds_accepted": 1, "angle_from_the_leaving_atom": 89}, {"atoms": "Si6–F9", "group": "F", "length_ang": 1.681, "bond_order": 0.53, "charge": -0.64, "hydrogen_bonds_accepted": 0, "angle_from_the_leaving_atom": 179}, {"atoms": "Si6–F11", "group": "F", "length_ang": 1.684, "bond_order": 0.52, "charge": -0.65, "hydrogen_bonds_accepted": 0, "angle_from_the_leaving_atom": 88}, {"atoms": "Si6–F12", "group": "F", "length_ang": 1.717, "bond_order": 0.48, "charge": -0.61, "hydrogen_bonds_accepted": 1, "angle_from_the_leaving_atom": 88}], "other_changing_bonds": [{"atoms": "O5–H24", "length_ang": 1.241, "bond_order": 0.38}, {"atoms": "O14–H24", "length_ang": 1.18, "bond_order": 0.45}]}, {"point": "intermediate 3", "what": "an adduct", "molecules": "Si₂H₄O₄F₅⁻ + F⁻ + H₃O⁺ + 2 H₂O", "free_energy_at_25_C_kJ_per_mol": {"ωB97M-V": -38.8, "PBE0-D3(BJ)": -25.8, "r²SCAN-D4": -47.2, "LC-ωPBE-D3(BJ)": -28.6, "ωB97M-V in C-PCM": -22.3}, "energy_without_thermal_terms_by_ωB97M-V_kJ_per_mol": -129.1, "centre": "Si6", "centre's_charge": 2.01, "centre's_neighbours": [{"atoms": "Si6–O5", "group": "OH(Si), which leaves", "length_ang": 1.92, "bond_order": 0.37, "charge": -0.86, "hydrogen_bonds_accepted": 0}, {"atoms": "Si6–F7", "group": "F", "length_ang": 1.699, "bond_order": 0.5, "charge": -0.63, "hydrogen_bonds_accepted": 0, "angle_from_the_leaving_atom": 86}, {"atoms": "Si6–F8", "group": "F", "length_ang": 1.703, "bond_order": 0.5, "charge": -0.62, "hydrogen_bonds_accepted": 1, "angle_from_the_leaving_atom": 87}, {"atoms": "Si6–F9", "group": "F", "length_ang": 1.667, "bond_order": 0.55, "charge": -0.63, "hydrogen_bonds_accepted": 0, "angle_from_the_leaving_atom": 179}, {"atoms": "Si6–F11", "group": "F", "length_ang": 1.675, "bond_order": 0.53, "charge": -0.64, "hydrogen_bonds_accepted": 0, "angle_from_the_leaving_atom": 87}, {"atoms": "Si6–F12", "group": "F", "length_ang": 1.704, "bond_order": 0.49, "charge": -0.61, "hydrogen_bonds_accepted": 1, "angle_from_the_leaving_atom": 87}]}, {"point": "saddle 4", "what": "Between the two ends of its descents, Si6–O5 breaks and H20 moves from O13 to F10.", "unstable_mode_per_cm": "54i", "that_mode_mostly_changes": ["O5–Si6"], "free_energy_at_25_C_kJ_per_mol": {"ωB97M-V": -30.3, "PBE0-D3(BJ)": -16.3, "r²SCAN-D4": -34.5, "LC-ωPBE-D3(BJ)": -14.1, "ωB97M-V in C-PCM": -16.5}, "energy_without_thermal_terms_by_ωB97M-V_kJ_per_mol": -114.0, "centre": "Si6", "centre's_charge": 2.09, "centre's_neighbours": [{"atoms": "Si6–O5", "group": "OH(Si), which leaves", "length_ang": 3.131, "bond_order": 0.03, "charge": -0.93, "hydrogen_bonds_accepted": 0}, {"atoms": "Si6–F7", "group": "F", "length_ang": 1.664, "bond_order": 0.56, "charge": -0.63, "hydrogen_bonds_accepted": 0, "angle_from_the_leaving_atom": 92}, {"atoms": "Si6–F8", "group": "F", "length_ang": 1.631, "bond_order": 0.6, "charge": -0.6, "hydrogen_bonds_accepted": 0, "angle_from_the_leaving_atom": 70}, {"atoms": "Si6–F9", "group": "F", "length_ang": 1.619, "bond_order": 0.61, "charge": -0.6, "hydrogen_bonds_accepted": 0, "angle_from_the_leaving_atom": 173}, {"atoms": "Si6–F11", "group": "F", "length_ang": 1.712, "bond_order": 0.49, "charge": -0.59, "hydrogen_bonds_accepted": 2, "angle_from_the_leaving_atom": 80}, {"atoms": "Si6–F12", "group": "F", "length_ang": 1.64, "bond_order": 0.58, "charge": -0.59, "hydrogen_bonds_accepted": 0, "angle_from_the_leaving_atom": 67}], "other_changing_bonds": [{"atoms": "F10–H20", "length_ang": 1.071, "bond_order": 0.48}, {"atoms": "O13–H20", "length_ang": 1.309, "bond_order": 0.34}]}, {"point": "the products' complex", "molecules": "SiF₆²⁻ + SiH₄O₄ + H₃O⁺ + 2 H₂O", "free_energy_at_25_C_kJ_per_mol": {"ωB97M-V": -67.0, "PBE0-D3(BJ)": -51.3, "r²SCAN-D4": -70.8, "LC-ωPBE-D3(BJ)": -52.9, "ωB97M-V in C-PCM": -45.5}, "energy_without_thermal_terms_by_ωB97M-V_kJ_per_mol": -155.1, "centre": "Si6", "centre's_charge": 2.02, "centre's_neighbours": [{"atoms": "Si6–O5", "group": "OH(Si), which leaves", "length_ang": 4.044, "bond_order": 0, "charge": -0.94, "hydrogen_bonds_accepted": 0}, {"atoms": "Si6–F7", "group": "F", "length_ang": 1.722, "bond_order": 0.47, "charge": -0.61, "hydrogen_bonds_accepted": 1}, {"atoms": "Si6–F8", "group": "F", "length_ang": 1.684, "bond_order": 0.52, "charge": -0.65, "hydrogen_bonds_accepted": 0}, {"atoms": "Si6–F9", "group": "F", "length_ang": 1.74, "bond_order": 0.46, "charge": -0.6, "hydrogen_bonds_accepted": 1}, {"atoms": "Si6–F10", "group": "F", "length_ang": 1.712, "bond_order": 0.49, "charge": -0.62, "hydrogen_bonds_accepted": 1}, {"atoms": "Si6–F11", "group": "F", "length_ang": 1.683, "bond_order": 0.53, "charge": -0.65, "hydrogen_bonds_accepted": 0}, {"atoms": "Si6–F12", "group": "F", "length_ang": 1.719, "bond_order": 0.48, "charge": -0.61, "hydrogen_bonds_accepted": 1}]}], "barrier": {"at_25_C_kJ_per_mol": {"ωB97M-V": 16.7, "PBE0-D3(BJ)": 27.1, "r²SCAN-D4": 22.8, "LC-ωPBE-D3(BJ)": 21.2, "ωB97M-V in C-PCM": 23.4}, "range_over_the_methods_kJ_per_mol": 10.4, "that_range_as_percent_of_ωB97M-V's_barrier": 62, "by_ωB97M-V_it_runs": "from intermediate 1 to saddle 2", "its_parts_by_ωB97M-V_kJ_per_mol": {"energy_in_a_vacuum": 140.2, "the_continuum": -127.1, "zero_point_energy": 1.9, "thermal_enthalpy": -0.6, "minus_T_times_entropy": 2.3}, "the_same_rise_by_the_structures'_B3LYP-D4_kJ_per_mol": 24.0}, "rates": [{"celsius": 25, "barrier_by_ωB97M-V_kJ_per_mol": 16.7, "log10_of_the_rate_per_second_with_1_mol_per_L_of_etchant": {"ωB97M-V": 9.9, "PBE0-D3(BJ)": 8.0, "r²SCAN-D4": 8.8, "LC-ωPBE-D3(BJ)": 9.1, "ωB97M-V in C-PCM": 8.7}}, {"celsius": 80, "barrier_by_ωB97M-V_kJ_per_mol": 23.4, "log10_of_the_rate_per_second_with_1_mol_per_L_of_etchant": {"ωB97M-V": 9.4, "PBE0-D3(BJ)": 8.8, "r²SCAN-D4": 9.5, "LC-ωPBE-D3(BJ)": 8.4, "ωB97M-V in C-PCM": 8.1}}], "ways_into_side_wells": [{"from": "intermediate 1", "to": "an adduct", "point": "saddle 5", "what": "Between the two ends of its descents, Si6–O13 forms.", "unstable_mode_per_cm": "91i", "that_mode_mostly_changes": ["Si6–O13"], "free_energy_at_25_C_kJ_per_mol": {"ωB97M-V": 0.2, "PBE0-D3(BJ)": 10.7, "r²SCAN-D4": -2.3, "LC-ωPBE-D3(BJ)": 9.2, "ωB97M-V in C-PCM": 15.3}, "energy_without_thermal_terms_by_ωB97M-V_kJ_per_mol": -80.5, "centre": "Si6", "centre's_charge": 2.04, "centre's_neighbours": [{"atoms": "Si6–O5", "group": "O(Si), which leaves", "length_ang": 1.659, "bond_order": 0.66, "charge": -1.03, "hydrogen_bonds_accepted": 0}, {"atoms": "Si6–F7", "group": "F", "length_ang": 1.724, "bond_order": 0.48, "charge": -0.6, "hydrogen_bonds_accepted": 1, "angle_from_the_leaving_atom": 88}, {"atoms": "Si6–F8", "group": "F", "length_ang": 1.679, "bond_order": 0.54, "charge": -0.63, "hydrogen_bonds_accepted": 0, "angle_from_the_leaving_atom": 92}, {"atoms": "Si6–F9", "group": "F", "length_ang": 1.647, "bond_order": 0.59, "charge": -0.61, "hydrogen_bonds_accepted": 0, "angle_from_the_leaving_atom": 146}, {"atoms": "Si6–F10", "group": "F", "length_ang": 1.63, "bond_order": 0.59, "charge": -0.61, "hydrogen_bonds_accepted": 0, "angle_from_the_leaving_atom": 109}, {"atoms": "Si6–O13", "group": "OH₂", "length_ang": 2.954, "bond_order": 0.06, "charge": -0.8, "hydrogen_bonds_accepted": 0, "angle_from_the_leaving_atom": 77}]}], "net_reaction": {"about": "That bond's reaction with the neutral reagent, between separate molecules in the continuum with no explicit water, each at 1 mol/L but for water, which is pure. Against eight measured equilibria, ωB97M-V's net reactions are 28 kJ/mol (109%) too favourable for the four in which HF replaces a borate's OH, and 6 (47%) off on average for the rest. Against the NBS tables (Wagman et al., J. Phys. Chem. Ref. Data 11, Suppl. 2, 1982), ωB97M-V in SMD hydrates a lone HF 14 kJ/mol (43%) too weakly, and a water 4 kJ/mol (16%) too strongly, which by itself makes the side with HF too high.", "smiles": "F + O[Si](O)(O)O[Si](F)(F)F >> F[Si](F)(F)F + O[Si](O)(O)O", "free_energy_at_25_C_kJ_per_mol": {"ωB97M-V": -12.5, "PBE0-D3(BJ)": -11.0, "r²SCAN-D4": -15.7, "LC-ωPBE-D3(BJ)": -8.5, "CCSD(T)": -12.9, "ωB97M-V in C-PCM": -8.7}, "energy_without_thermal_terms_by_ωB97M-V_kJ_per_mol": -4.9}, "other_saddles_or_held_points": {"about": "These are the structures' own B3LYP-D4 energies, with no thermal terms, above the reactants' complex. None is on the paths above.", "list": [{"between": ["an adduct", "an adduct"], "is_a_saddle": true, "energy_kJ_per_mol": -19.9, "changing_bonds_ang": ["O–H 1.19", "O–H 1.23"]}, {"between": ["an adduct", "an adduct"], "is_a_saddle": true, "energy_kJ_per_mol": -6.4, "changing_bonds_ang": ["Si–O 1.94", "F–H 1.17", "O–H 1.19"]}, {"between": ["an adduct", "an adduct"], "is_a_saddle": true, "energy_kJ_per_mol": -2.5, "changing_bonds_ang": ["O–H 1.21", "O–H 1.22"]}, {"between": ["the products' complex", "an adduct"], "is_a_saddle": true, "energy_kJ_per_mol": 1.4, "changing_bonds_ang": ["O–Si 2.43"]}, {"between": ["the products' complex", "an adduct"], "is_a_saddle": true, "energy_kJ_per_mol": 2.1, "changing_bonds_ang": ["O–Si 3.12"]}, {"between": ["an adduct", "an adduct"], "is_a_saddle": true, "energy_kJ_per_mol": 7.2, "changing_bonds_ang": ["O–H 1.20", "F–H 1.12", "F–H 1.62", "O–H 1.24", "O–H 1.22"]}]}, "starts_in_the_search": 9238, "series": ["Si–OSi(OH)₃, with OH or F on the centre, in which what changes is the number of F groups on the centre", "SiF–OSi(OH)₃, with F or OSi(OH)₃ on the centre, in which what changes is the number of OSi(OH)₃ groups on the centre", "SiF₃ bound to another Si through O, in which what changes is the group that leaves", "SiF₃ bound to a glass's dopant through O, in which what changes is the group that leaves", "MF₃–OM(OH)₃, in which what changes is the element M", "MF₃–OSi(OH)₃, in which what changes is the element M", "SiF₃–OSi(OH)₃ with each etchant"], "structures_ang": {"the separate cluster": ["O -0.281 1.280 1.276", "Si -0.908 -0.029 0.536", "O -2.305 0.234 -0.246", "O -1.263 -1.268 1.523", "O 0.275 -0.456 -0.522", "Si 1.671 -0.263 -1.237", "F 1.926 1.240 -1.670", "F 1.758 -1.148 -2.545", "F 2.882 -0.685 -0.307", "H -0.795 1.749 1.951", "H -2.367 0.950 -0.896", "H -0.592 -1.604 2.136"], "the reactants' complex": ["O 2.519 -2.343 -0.299", "Si 1.592 -1.024 -0.054", "O 1.438 -0.159 -1.428", "O 2.147 -0.150 1.185", "O 0.109 -1.633 0.295", "Si -1.091 -2.542 0.746", "F -1.323 -2.560 2.312", "F -2.456 -2.158 0.042", "F -0.826 -4.059 0.345", "F 1.749 2.419 -1.353", "F -1.935 0.235 1.668", "F 0.053 3.135 0.008", "O -1.151 -0.045 -2.456", "O -1.980 1.454 -0.376", "O 0.440 1.583 2.205", "H 3.420 -2.234 -0.638", "H 1.600 0.824 -1.408", "H 1.536 0.534 1.598", "H -1.971 0.753 0.747", "H 0.941 2.783 -0.705", "H -0.218 -0.189 -2.179", "H -1.545 -0.931 -2.489", "H -1.722 0.875 -1.146", "H -1.254 2.122 -0.289", "H 0.322 2.236 1.477", "H -0.394 1.071 2.192"], "saddle 1": ["O 2.513 -2.333 -0.339", "Si 1.588 -1.016 -0.071", "O 1.446 -0.133 -1.438", "O 2.157 -0.155 1.174", "O 0.107 -1.618 0.269", "Si -1.135 -2.402 0.838", "F -1.289 -2.426 2.416", "F -2.515 -2.085 0.124", "F -0.918 -3.952 0.493", "F 1.725 2.465 -1.295", "F -1.765 0.041 1.544", "F -0.035 3.099 0.038", "O -1.129 -0.004 -2.469", "O -1.943 1.382 -0.380", "O 0.394 1.502 2.223", "H 3.407 -2.217 -0.695", "H 1.599 0.847 -1.396", "H 1.537 0.510 1.605", "H -1.875 0.703 0.559", "H 0.904 2.785 -0.673", "H -0.194 -0.159 -2.202", "H -1.531 -0.885 -2.518", "H -1.678 0.839 -1.187", "H -1.240 2.085 -0.269", "H 0.284 2.185 1.526", "H -0.412 0.943 2.122"], "intermediate 1": ["O -0.160 0.048 -2.897", "Si 1.078 -0.473 -1.983", "O 2.352 -0.490 -3.005", "O 0.796 -1.963 -1.328", "O 1.256 0.514 -0.711", "Si 2.067 0.755 0.695", "F 3.203 -0.446 0.379", "F 0.959 1.992 1.130", "F 1.604 -0.058 2.049", "F 3.263 1.859 0.796", "F -2.420 1.081 2.665", "F -2.185 0.517 -1.260", "O -1.596 2.065 0.419", "O -1.651 -1.770 0.120", "O -1.073 -0.845 2.502", "H -0.982 0.263 -2.388", "H 3.201 -0.827 -2.682", "H 0.742 -2.723 -1.928", "H -1.996 1.744 1.280", "H -1.968 -0.981 -0.377", "H -1.870 1.319 -0.402", "H -1.277 -1.234 1.589", "H -0.135 -0.572 2.468", "H -0.805 -1.997 -0.320", "H -1.784 0.177 2.616", "H -0.618 2.046 0.574"], "saddle 2": ["O -2.792 1.608 0.888", "Si -1.319 0.892 0.774", "O -0.093 1.936 1.085", "O -1.376 -0.256 1.927", "O -1.082 0.223 -0.701", "Si -0.985 0.885 -2.273", "F -2.392 0.387 -2.944", "F -1.542 2.357 -1.667", "F -0.042 -0.414 -2.728", "F 2.724 0.095 -0.797", "F -0.335 1.736 -3.544", "F 1.211 1.746 -1.261", "O -0.387 -2.396 -0.477", "O 1.852 -1.803 0.551", "O 1.104 -0.963 2.925", "H -3.012 2.215 0.165", "H 0.507 2.057 0.317", "H -0.522 -0.541 2.326", "H 1.588 -0.196 3.273", "H 0.953 -2.095 0.114", "H -0.711 -1.476 -0.659", "H 1.152 -1.638 3.622", "H 1.628 -1.472 1.477", "H 2.216 -1.012 0.007", "H -0.286 -2.812 -1.347", "H 1.942 0.938 -1.052"], "intermediate 2": ["O -1.674 0.342 -2.662", "Si -0.351 0.242 -1.698", "O 0.520 -1.141 -1.968", "O 0.668 1.469 -2.123", "O -0.708 0.225 -0.151", "Si -2.074 0.006 0.905", "F -2.551 1.622 0.728", "F -3.077 -0.477 -0.403", "F -3.345 -0.262 1.995", "F 2.287 -1.654 1.596", "F -1.050 0.434 2.247", "F -1.608 -1.668 1.143", "O 2.303 2.078 0.074", "O 0.585 -2.607 0.224", "O 1.507 0.611 2.032", "H -2.482 0.058 -2.191", "H 0.916 -1.323 -2.833", "H 0.275 2.312 -2.398", "H 1.858 -0.362 1.850", "H 1.762 1.928 -0.735", "H 1.788 1.207 1.247", "H 0.505 0.571 2.063", "H -0.286 -2.281 0.608", "H 0.648 -2.159 -0.671", "H 2.208 3.023 0.274", "H 1.376 -2.192 0.847"], "saddle 3": ["O -0.004 1.855 -2.702", "Si 0.503 0.765 -1.604", "O 1.301 -0.422 -2.370", "O 1.581 1.426 -0.529", "O -0.787 0.164 -0.776", "Si -2.105 1.147 0.070", "F -0.916 2.328 0.410", "F -2.427 1.934 -1.416", "F -3.287 2.047 0.857", "F 1.862 -2.279 -0.550", "F -3.196 -0.078 -0.312", "F -1.704 0.337 1.529", "O 2.439 -0.564 1.080", "O -0.626 -2.182 -0.207", "O 0.521 -0.521 2.745", "H -0.929 2.138 -2.556", "H 1.627 -1.174 -1.815", "H 1.165 2.065 0.078", "H 0.304 -1.401 3.089", "H 2.249 -1.358 0.414", "H 1.674 -0.575 1.781", "H -0.291 -0.212 2.277", "H -0.851 -2.308 0.731", "H -0.754 -1.038 -0.467", "H 2.279 0.262 0.540", "H 0.373 -2.355 -0.296"], "intermediate 3": ["O 0.073 1.704 -2.766", "Si 0.599 0.716 -1.593", "O 1.531 -0.445 -2.217", "O 1.490 1.496 -0.445", "O -0.742 0.037 -0.859", "Si -2.256 0.993 -0.167", "F -1.158 2.247 0.167", "F -2.458 1.632 -1.732", "F -3.553 1.845 0.442", "F 2.222 -2.141 -0.343", "F -3.176 -0.347 -0.572", "F -1.900 0.293 1.346", "O 2.371 -0.404 1.305", "O -0.406 -2.368 -0.134", "O 0.246 -0.623 2.707", "H -0.882 1.910 -2.713", "H 1.894 -1.135 -1.597", "H 0.981 2.140 0.079", "H -0.517 -0.257 2.205", "H 2.351 -1.225 0.604", "H 1.534 -0.493 1.900", "H 0.282 -0.116 3.533", "H -0.651 -2.469 0.800", "H -0.662 -0.954 -0.547", "H 2.207 0.406 0.753", "H 0.583 -2.444 -0.156"], "saddle 4": ["O 0.339 1.490 -3.052", "Si 0.649 0.482 -1.805", "O 1.961 -0.359 -2.290", "O 1.087 1.288 -0.428", "O -0.664 -0.440 -1.522", "Si -2.644 1.356 0.108", "F -3.870 1.096 -0.986", "F -2.765 -0.192 0.607", "F -3.504 2.345 1.057", "F 2.643 -2.099 -0.204", "F -1.246 1.492 1.087", "F -1.825 2.201 -1.035", "O 2.426 -0.325 1.363", "O -0.188 -2.412 0.241", "O -0.052 -0.675 2.421", "H -0.446 2.054 -2.974", "H 2.304 -1.037 -1.672", "H 0.352 1.555 0.157", "H -0.562 0.095 2.099", "H 2.579 -1.331 0.539", "H 1.611 -0.506 1.898", "H -0.320 -0.809 3.343", "H -0.192 -1.916 1.089", "H -0.561 -1.184 -0.866", "H 2.129 0.402 0.763", "H 0.758 -2.569 0.063"], "the products' complex": ["O 0.395 1.401 -1.543", "Si 1.073 2.444 -0.496", "O 1.821 3.659 -1.282", "O 2.271 1.591 0.269", "O 0.001 3.060 0.563", "Si -2.073 -0.347 1.224", "F -1.289 -0.212 -0.303", "F -3.553 0.009 0.503", "F -0.525 -0.703 1.933", "F -2.287 -2.019 0.926", "F -2.782 -0.497 2.743", "F -1.776 1.323 1.505", "O 1.731 -0.938 0.770", "O -1.070 -3.204 -1.192", "O 1.342 -2.063 -1.425", "H -0.254 0.763 -1.164", "H 1.289 4.351 -1.703", "H 2.785 2.021 0.970", "H 0.445 -2.501 -1.369", "H 2.018 0.010 0.590", "H -0.671 2.446 0.943", "H 1.255 -1.381 -2.110", "H 1.574 -1.409 -0.170", "H -1.032 -4.148 -0.979", "H 0.836 -0.873 1.224", "H -1.523 -2.783 -0.426"], "saddle 5": ["O -0.145 -2.352 -2.436", "Si -0.511 -1.193 -1.341", "O -1.987 -1.609 -0.727", "O -0.557 0.242 -2.115", "O 0.448 -1.131 -0.052", "Si 1.937 -1.397 0.630", "F 1.410 -0.478 1.990", "F 2.536 -2.046 -0.798", "F 3.432 -0.771 0.919", "F 1.893 -2.809 1.442", "F -0.888 4.524 -0.791", "F -0.323 2.239 -0.382", "O 2.242 1.258 -0.628", "O -0.635 1.122 1.819", "O -2.690 -0.345 1.603", "H 0.708 -2.299 -2.893", "H -2.736 -1.677 -1.339", "H -0.522 1.047 -1.544", "H -0.655 3.577 -0.621", "H 1.378 1.702 -0.507", "H -2.756 -0.984 2.330", "H 2.805 1.616 0.072", "H -0.532 1.615 0.924", "H 0.146 0.506 1.896", "H -1.486 0.525 1.759", "H -2.511 -0.880 0.791"]}, "run_times": ["search by a learned potential (OrbMol-v2) plus a model of solvation (26 atoms): 826 s on 32 vCPUs (AMD EPYC).", "convergence of saddles, with the descents to their ends, by B3LYP-D4 in C-PCM water, in PySCF, 11 runs (26 atoms): 374 to 865 s each on 16 vCPUs (AMD EPYC, Intel Xeon).", "relaxation of the lowest candidates by B3LYP-D4 in C-PCM water, in PySCF, 9 runs (26 atoms): 49 to 536 s each on 16 vCPUs (AMD EPYC, Intel Xeon).", "vibrations by B3LYP-D4 in C-PCM water, in PySCF, 10 runs (26 atoms): 457 to 787 s each on 32 vCPUs (AMD EPYC, Intel Xeon).", "def2-TZVPD single points in PySCF, in four functionals in SMD water, and in ωB97M-V also in C-PCM and a vacuum, 17 runs (26 atoms): 543 to 952 s each on 8 vCPUs (AMD EPYC, Intel Xeon).", "search by a learned potential (OrbMol-v2) plus a model of solvation, 3 runs (12 to 14 atoms): 83 to 416 s each on 16 vCPUs (AMD EPYC, Intel Xeon).", "relaxation of the lowest candidates by B3LYP-D4 in C-PCM water, in PySCF, 9 runs (2 to 14 atoms): 12 to 435 s each on 4 vCPUs (AMD EPYC, Intel Xeon).", "vibrations by B3LYP-D4 in C-PCM water, in PySCF (12 atoms): 113 s on 16 vCPUs (AMD EPYC).", "vibrations by B3LYP-D4 in C-PCM water, in PySCF, 5 runs (2 to 14 atoms): 7 to 282 s each on 4 vCPUs (AMD EPYC).", "def2-TZVPD single points in PySCF, in four functionals in SMD water, and in ωB97M-V also in C-PCM and a vacuum, 6 runs (2 to 14 atoms): 11 to 238 s each on 4 vCPUs (AMD EPYC, Intel Xeon).", "search by a learned potential (OrbMol-v2) plus a model of solvation, 3 runs (2 to 9 atoms): 11 to 208 s each on 4 vCPUs (AMD EPYC, Intel Xeon)."]}